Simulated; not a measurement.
{"formula": "Ga3AlO6", "space_group": "R-3", "property": "point defect", "of": {"defect": "Ga on Al's site"}, "method": {"name": "r²SCAN supercell at one k-point, searched from several starting structures in PBEsol, corrected for its size, and set against HSE06's band edges, with the energies of the states that are stable or nearly so from a larger supercell of 220 atoms", "program": "VASP 6.6.1, with our DFT code for the band edges and the permittivity, and pydefect 0.10.1 for the correction", "known_error": "This sort of defect wasn't checked systematically, but donors' levels deeper than 0.1 eV were 0.4 eV from measured ones on average, and anion vacancies' 0.6 eV; formation energies were 0.5 eV off for Schottky and Frenkel pairs, nearly all in halides, and a like calculation of neutral oxygen vacancies was 0.8 eV off; those tests had no larger supercell."}, "notes": ["Charges from +2 to −2 were calculated, in a supercell of 80 atoms whose images lie 9.9 Å apart. There, at one mean-value k-point, away from Γ, VASP relaxed 25 defect structures with PBEsol, and then, with r²SCAN, the best at each charge that the defect held. A relaxation stops, often at its first step in the second functional, once it is predicted to gain under 4 meV more in the first or 8 meV in the second, and that gain is counted. One that runs out of steps may have up to 50 meV left. The size correction (after Kumagai and Oba) uses a static permittivity of 11.5 to 16.3 by axis.", "O₂ is taken as no richer than at 1000 K and 1 bar, and all else is at 0 K.", "An electron that might trap itself beside it wasn't sought. Only the nearest neighbours are listed, so longer bonds may be left out. HSE06 often makes so wide a gap too narrow, by a few tenths of an eV or, in the widest, by over 2 eV, so levels may lie further from one edge or both than is given, and one just inside the true gap may be missed. The edges' error also passes into the formation energies of charged states, and of those with a shallow or localised carrier.", "The remaining notes are on the crystal's structure and ground state.", "The gap in r²SCAN is typically 20 to 30% too narrow, by our tests."], "caution": "Some of these results are doubtful; see the notes after them.", "structure": {"cell": {"a": 4.929, "c": 26.675}, "sites": [["Ga", "6c", 0, 0, 0.0737], ["Ga", "6c", 0, 0, 0.1784], ["Ga", "6c", 0, 0, 0.3213], ["Al", "6c", 0, 0, 0.4258], ["O", "18f", 0.001, 0.2994, 0.3759], ["O", "18f", 0.0109, 0.6955, 0.1246]], "relaxed_in": "r²SCAN", "starting_structure": "an ordered model of a disordered alloy, made by putting other elements into a structure from the Materials Project or the Crystallography Open Database and relaxing it with the learned potential PET-OMat"}, "values": {"host_band_gap_eV": 5.28, "stable_charges": [0], "transition_levels": [], "formation_energy_with_fermi_level_at_valence_band_top_eV": {"0": 0.12}, "formation_energy_with_fermi_level_in_mid_gap_eV": 0.12, "growth_for_these_energies": {"favours_the_defect": "most", "chemical_potentials_from_elements_at_0_K_eV": {"Ga": -0.18, "Al": -3.23}, "in_equilibrium_with": ["the phases into which the crystal would decompose, in its place", "solid Al₂O₃ from the Materials Project", "solid Ga₂O₃ from the Materials Project"]}}, "ground_state": {"method": "r²SCAN", "program": "our DFT code", "energy_above_hull_meV_per_atom": 21, "magnetic_order": "none"}, "notes_on_the_results": {"notes": ["Aligned by the mean electrostatic potential, HSE06's valence-band top lies 0.82 eV below r²SCAN's, and its conduction-band bottom 0.25 eV above r²SCAN's, whose gap is 4.21 eV with the supercell's settings. Unless it is said below, a deep level stays put while those edges move, so its depth changes by that edge's shift.", "With r²SCAN, VASP also relaxed the states that are stable or nearly so in a larger supercell, of 220 atoms whose images lie 13.0 Å apart, and corrected them likewise. That changed their energies by +0.06 eV at +2, +0.02 eV at +1 with the hole trapped and 0.00 eV at 0. The results include those changes, while the structures, the relaxation that follows a capture and any other state's energy are the first cell's. Counting from the valence-band top, the first cell alone gave (+1/0) at 0.61 eV. Not all of that is settled.", "At a charge of 0, it has 6 O at 1.92 to 2.06 Å, where Al had 6 O at 1.87 to 1.98 Å. At a charge of +1 the defect has the localised hole. 66% of its orbital is on one O, with 12% in all on two more O nearby. The first O's 4 bonds to Ga, of 1.92 to 2.06 Å, lengthen by between 0.04 and 0.23 Å.", "At a charge of +2 it or the atoms near it can rearrange, but the best such structure that was found misses being stable by 0.28 eV where it comes nearest: it has 6 O at 1.81 to 2.16 Å, where Al had 6 O at 1.87 to 1.98 Å, and lies 0.3 Å off the site, and one O atom has moved 0.8 Å off its site, and two O have formed a bond of 1.53 Å.", "These energies put the crystal 21 meV per atom above its competing phases of other formulas, which is within the functional's error, so it is taken as level with them, which narrows the chemical potentials' range or fixes them.", "The following capture's numbers are only for information, and aren't settled, since the energy of one of its two charges isn't. At a charge of +1 the defect can capture an electron from the conduction-band bottom, which frees 4.70 eV. The atoms then move, by 2.3 amu^½ Å in mass-weighted distance, and give 1.23 eV to phonons, so the emission peaks at 3.47 eV. Of that relaxation, 0.38 eV is the correction for the cell's size, mostly for the ions' polarisation beyond it. The motion and its forces are only those within the cell. By the forces that set off that motion, the phonons' mean energy is 55 meV, and so the Huang–Rhys factor is 23. That makes the band 0.61 eV wide at half its height in the cold, and 0.69 eV at 300 K. The two states' parabolas cross 2.4 eV up, which is the classical barrier to capture without light. Any error in HSE06's gap passes into these energies.", "A hole traps itself beside it by 0.58 eV, and in the perfect crystal by 0.72 eV, so the defect hardly binds it, and the energy and levels at a charge of +1 aren't counted.", "These numbers aren't settled, and are only for information. With the Fermi level at the valence-band top, the formation energy came out at −0.19 eV at a charge of +2 and −0.46 eV at +1. A localised carrier's energy is from an orbital of the distorted cell without it, and moves with its band edge from r²SCAN to HSE06. Counted from the valence-band top, the runs put the level (+1/0) at 0.58 eV."]}, "run_times": {"this_property": ["Our DFT code, r²SCAN single point (20 atoms, 50 k-points): 4 s on 4 vCPUs (AMD EPYC).", "Our DFT code, HSE06 single point with band energies (20 atoms, 32 k-points, bands at 2 k-points): 32 s on 16 vCPUs (AMD EPYC).", "Our DFT code, r²SCAN single point with band energies (20 atoms, 108 k-points, bands at 4 k-points): 10 s on 4 vCPUs (AMD EPYC).", "Our DFT code, r²SCAN DFPT Γ-point phonons, permittivity and Born charges with their ground state (20 atoms, 50 k-points, further k-points of its own for the field's response): 22 s on 16 vCPUs (AMD EPYC).", "pydefect, finite-size charge corrections, 30 runs: 2 to 4 s each on 4 vCPUs, summing to 68 s.", "Its runs, timed or not, include those on the perfect crystal, and any on an element, but not those behind its hull of competing phases."]}}